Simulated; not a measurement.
{"formula": "Sr3In11", "space_group": "Immm", "property": "vacancy", "of": {"defect": "In vacancy", "site": ["In", "4h", 0, 0.2, 0.5], "charge": 0}, "method": {"name": "r²SCAN supercell, relaxed in a fixed cell", "program": "dft", "known_error": "In 25 pure metals the vacancy's energy was 0.3 eV from the measured one on average and up to 1.1 eV off; no alloy or metallic compound was checked, and of magnetic compounds only two oxides, whose O vacancies were 0.3 and 0.9 eV too high."}, "notes": ["It is in a supercell of 56 atoms that repeats every 9.8 Å.", "Its cell was run without spin, so no moment was looked for.", "In the compound the chemical potential of In is at most its element's, and wherever it is lower, the vacancy costs less by as much.", "An element's sites are numbered in the order in which the structure lists them."], "values": {"formation_energy_with_its_atom_put_in_its_element_eV": 0.3, "the_same_with_no_atom_moved_eV": 0.6, "element_as": "tetragonal In (space group I4/mmm)", "change_of_net_moment_muB": null}, "structure": {"cell": {"a": 4.894, "b": 11.352, "c": 14.349}, "sites": [["Sr", "2a", 0, 0, 0], ["Sr", "4i", 0, 0, 0.3138], ["In", "2d", 0.5, 0, 0.5], ["In", "4h", 0, 0.2, 0.5], ["In", "8l", 0, 0.2755, 0.1476], ["In", "8l", 0, 0.374, 0.341]], "relaxed_in": "r²SCAN", "starting_structure": "a calculated one from the Materials Project"}, "ground_state": {"method": "r²SCAN", "program": "dft", "energy_above_hull_meV_per_atom": 7, "magnetic_order": "none"}, "notes_on_the_results": {"notes": ["Of the sites that DFT relaxed, the cheapest is In2. The energy with no atom moved is rough, since it adds the gain by relaxing as found on the relaxation's coarser k-points.", "Relaxing moves the nearest atoms: 8 In by between 0.57 Å inwards and 0.01 Å outwards; 2 Sr by 0.08 Å inwards. The only distance that shortens by 0.4 Å or more, to under 3.6 Å, is In–In, from 4.56 to 3.36 Å.", "The final run's finer k-points raised the vacancy's energy by 0.09 eV, which is included. The vacancy is set against the supercell relaxed without it, which lies 0.02 eV above the undistorted crystal. A learned potential (PET-OMat) gave DFT its first guesses, and found no other low minimum by pushing the atoms around this vacancy. From the undistorted crystal, DFT reached the same energy. Also relaxed: In4, 0.36 eV higher (its largest move is In's 0.53 Å and its shortest new contact is In–In at 3.37 Å); In1, 0.39 eV higher (its largest move is In's 0.20 Å); In3, 0.41 eV higher (its largest move is In's 0.30 Å). That comparison is only on the relaxation's coarser k-points."]}, "run_times": {"this_property": ["The learned potential PET-OMat, relaxations of a supercell with a vacancy (55 atoms, 4 defect positions): 62 s on 16 vCPUs (AMD EPYC).", "r²SCAN relaxation in a fixed cell, 7 runs (12 k-points): from 34 s (55 atoms, 4 steps) to 80 s (55 atoms, 6 steps) on 16 vCPUs, summing to 6.2 min.", "r²SCAN single point, 7 runs: from 24 s (55 atoms, 12 k-points) to 2.4 min (55 atoms, 96 k-points) on 16 vCPUs (AMD EPYC), summing to 7.7 min.", "r²SCAN single point (14 atoms, 48 k-points): 16 s on 4 vCPUs (AMD EPYC).", "Together these used 4.0 vCPU-hours.", "Its runs, timed or not, include those on the perfect crystal, but not any shared ones behind its element's energy."]}}